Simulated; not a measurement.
{"formula": "Sb2Te2O7", "space_group": "C2/m", "property": "orbital make-up of the electronic states", "method": {"name": "r²SCAN+rVV10, with Löwdin's projections of the states", "program": "our DFT code", "known_error": "In our tests on 61 crystals, our DFT code and VASP agreed within 0.05 eV on a centre and 1 point on a share nine times in ten, but another choice of orbitals often changes a share by 10 to 60% of itself, and typically moves a centre by 0.1 eV, or by 0.3 for an early metal's d and 0.7 for a metal's p."}, "notes": ["Our DFT code projects the states on free atoms' orbitals, made orthogonal by Löwdin's method, and our own script averages over energy, so counts and shares are approximate.", "A shell's centre is the mean energy of the middle 80% of its filled states, over all its element's atoms, and its marks are the means around their 10% and 90% points. Its count includes its share of the bonds, so a formally empty shell has one too.", "What a shell has below the lowest energy that is counted, as in the 2s bands of N, O and F, is left out, so its count can be short.", "Energies are from the valence-band top, and states are counted down to −12 eV, or −17 for Sb 5s and Te 5s. A shell may have gaps between its marks, so its centre is a mean and needn't be a level. Weight in a distant band can pull a mark far out, and the centre too.", "The shares of the highest filled and the lowest empty state are means over any states that are degenerate with them. Those within 0.3 eV can differ, since a flatter band nearby can outweigh that state.", "The rest of the states lies in shells that aren't named, such as most elements' outer s, or in no orbital, as between the atoms.", "These states are calculated without spin–orbit coupling, which would split Sb 5p and Te 5p.", "The remaining notes are on the crystal's structure and ground state.", "The gap in r²SCAN+rVV10 is typically 20 to 30% too narrow, by our tests."], "values": {"filled_shells": {"Sb 5s": {"electrons_per_atom": 1.6, "centre_eV": -6.32, "lower_mark_eV": -9.5, "upper_mark_eV": -0.6}, "Sb 5p": {"electrons_per_atom": 1.5, "centre_eV": -3.85, "lower_mark_eV": -6.0, "upper_mark_eV": -0.7}, "Te 5s": {"electrons_per_atom": 1.4, "centre_eV": -8.66, "lower_mark_eV": -11.6, "upper_mark_eV": -1.4}, "Te 5p": {"electrons_per_atom": 1.9, "centre_eV": -4.98, "lower_mark_eV": -7.2, "upper_mark_eV": -1.7}, "O 2p": {"electrons_per_atom": 5.0, "centre_eV": -3.44, "lower_mark_eV": -7.1, "upper_mark_eV": -1.3}}, "shares_within_0.3_eV_of_the_valence_band_top_percent": {"O 2p": 57, "Sb 5s": 25, "Sb 5p": 15, "Te 5p": 1, "the rest": 2}, "shares_within_0.3_eV_of_the_conduction_band_bottom_percent": {"Te 5p": 37, "Sb 5p": 37, "O 2p": 8, "Sb 5s": 1, "the rest": 16}, "shares_of_the_highest_filled_state_percent": {"O 2p": 56, "Sb 5s": 27, "Sb 5p": 15, "the rest": 2}, "shares_of_the_lowest_empty_state_percent": {"Sb 5p": 69, "Te 5p": 12, "O 2p": 2, "Te 5s": 1, "the rest": 15}}, "structure": {"cell": {"a": 8.134, "b": 7.549, "c": 5.798, "beta": 100.29}, "sites": [["Sb", "4g", 0, 0.2847, 0], ["Te", "4i", 0.2443, 0, 0.5604], ["O", "2c", 0, 0, 0.5], ["O", "4i", 0.4768, 0, 0.2106], ["O", "8j", 0.2476, 0.1914, 0.7713]], "relaxed_in": "r²SCAN+rVV10", "starting_structure": "a calculated one from the Alexandria database"}, "ground_state": {"method": "r²SCAN+rVV10", "program": "our DFT code", "energy_above_hull_meV_per_atom": 124, "magnetic_order": "none"}, "run_times": {"this_property": ["Our DFT code, r²SCAN+rVV10 single point with density of states (11 atoms, 5×5×5 k-mesh, 10×10×10 k-mesh for the density of states): 19 s on 16 vCPUs (AMD EPYC)."]}}